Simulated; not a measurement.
{"formula": "Cs3Sc3SnS8", "space_group": "R-3m", "property": "spin–orbit splittings at the band edges", "method": {"name": "r²SCAN with spin–orbit coupling", "program": "dft", "known_error": "In our tests on 11 semiconductors with no atom heavier than tellurium, r²SCAN's split-off energies were typically 5% under the measured ones (in Carrier and Wei, arXiv:cond-mat/0403409), while its gaps are usually too narrow, and its spin splittings have had only one test against measurement (Sakano et al., arXiv:1205.3005)."}, "notes": ["The bands, and so the gap, were made self-consistent with spin–orbit coupling, with no atom moved.", "The crystal has an inversion, which with time reversal keeps every level twofold, so no band's spins are split."], "caution": "The crystal's structure or ground state is in some doubt; see the notes after the results.", "values": {"r²SCAN_gap_without_the_coupling_eV": 0.85, "r²SCAN_gap_with_the_coupling_eV": 0.82, "valence_top_at": "Γ", "conduction_bottom_at": "Γ", "valence_spin_splitting_meV": 0, "valence_spin_splitting_coefficient_α_eV_Å": 0, "conduction_spin_splitting_meV": 0, "conduction_spin_splitting_coefficient_α_eV_Å": 0}, "structure": {"cell": {"a": 7.587, "c": 24.308}, "sites": [["Cs", "9d", 0.5, 0, 0.5], ["Sc", "9e", 0.5, 0, 0], ["Sn", "3a", 0, 0, 0], ["S", "6c", 0, 0, 0.276], ["S", "18h", 0.1657, 0.8343, 0.058]], "relaxed_in": "r²SCAN+rVV10", "starting_structure": "a calculated one from the Alexandria database"}, "ground_state": {"method": "r²SCAN+rVV10", "program": "dft", "energy_above_hull_meV_per_atom": 40, "magnetic_order": "none"}, "notes_on_the_results": {"notes": ["Without the coupling, the valence edge at Γ has three levels within 243 meV. With it, the second pair of levels there lies 55 meV lower than the first, and the third 287 meV lower. The closest fit to one threefold level has a split-off energy of 99 meV. That doesn't count as a value, since unrelated levels can fit an energy so far under their spread by chance.", "Without the coupling, the conduction edge isn't a threefold level that lies clear of the other bands, so it gets no split-off energy.", "The remaining notes are on the crystal's structure and ground state.", "At its size, the gap in r²SCAN+rVV10 is typically 20 to 40% too narrow, by our tests, and can be under half the real one."]}, "run_times": {"this_property": ["r²SCAN single point, 2 runs (15 atoms): 16 s (25 k-points) and 17 s (100 k-points) on 4 vCPUs (Intel Xeon).", "r²SCAN single point with band energies (15 atoms, 4×4×4 k-mesh, bands at 50 k-points): 7 s on 16 vCPUs (Intel Xeon).", "r²SCAN single point with band energies (15 atoms, 4×4×4 k-mesh, bands at 3 k-points): 17 s on 4 vCPUs (Intel Xeon).", "r²SCAN+SOC single point with band energies (15 atoms, 50 k-points, with a search for the band edges over many further k-points): 21 s on 16 vCPUs (Intel Xeon).", "Together these used 11 vCPU-minutes."]}}